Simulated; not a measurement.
{"series": "on bare Pt(111): TiCl₄ loses one Cl after another, the first as it arrives from the gas", "what_changes": "the number of ligands already lost", "about": "These values are gathered from the members' own records, and the series may have further members that aren't given here. A pair of members is compared in the methods that have both. The methods disagree on it if two put it in opposite orders, each by more than any stated margin, and it's otherwise too close to tell if one is within that margin. Signs are counted likewise. A percentage is null where the mean size is within the margin. Agreement between methods doesn't show that they're right.", "quantities": [{"quantity": "the largest rise on the whole way from the reactants to the products, any desorption included, in eV", "methods_and_checks": [{"for": ["0"], "about": "Plane-wave PAW DFT on slabs in the DFT code, with no zero-point terms. A learned potential proposed the structures, r²SCAN+rVV10 converged them, and any other method is a single point on those. This sort of step missed our check against measurements. Against 10 barriers from the gas to the dissociation of H₂, CH₄ and NH₃ on elemental metals, derived from experiments, r²SCAN+rVV10 was off by 0.34 eV on average (55% of their mean size), and too low in 9. Of 24 differences over 0.3 eV between those cases, r²SCAN+rVV10 had the right sign in 24, and was off by 0.26 eV (35%) on average. Most of the references are for a rigid face, where ours relaxes. That of H₂ on Ru is on the way in from the gas, where ours is a later saddle. No precursor was checked. RPBE has no dispersion term, so can put a state that dispersion binds, as it does a large adsorbed molecule, far too high. The methods' agreement is therefore also counted without it."}, {"for": ["1"], "about": "Plane-wave PAW DFT on slabs in the DFT code, with no zero-point terms. A learned potential proposed the structures, r²SCAN+rVV10 converged them, and any other method is a single point on those. This sort of step hasn't been checked against measurements. Where 17 of our saddles' energies from the gas were set against experiments, mostly for small molecules on silicon and metals, r²SCAN+rVV10 was off by 0.38 eV on average (70% of their mean size), and too low in 16. On the same structures the error was 0.30 eV (55%) in rev-vdW-DF2, 0.28 eV (51%) in RPBE. RPBE has no dispersion term, so can put a state that dispersion binds, as it does a large adsorbed molecule, far too high. The methods' agreement is therefore also counted without it."}], "members": [{"member": "0", "note": "Its own record lists a doubt.", "r²SCAN+rVV10": 0.32, "rev-vdW-DF2": 0.28, "RPBE": 0.59}, {"member": "1", "note": "Its own record lists a doubt. One of its bonds parts where no saddle was located, so its value may be too low. Its saddle is very loose, or another motion's.", "r²SCAN+rVV10": 0.49, "rev-vdW-DF2": 0.52, "RPBE": 0.64}], "agreement": {"margin": 0.03, "all methods but RPBE": {"on_each_member's_sign": {"agree": 2, "disagree": 0}, "on_each_pair's_order": {"agree": 1, "disagree": 0}}, "all methods": {"on_each_member's_sign": {"agree": 2, "disagree": 0}, "on_each_pair's_order": {"agree": 1, "disagree": 0}}, "rev-vdW-DF2 against r²SCAN+rVV10": {"on_each_member's_sign": {"agree": 2, "disagree": 0}, "on_each_pair's_order": {"agree": 1, "disagree": 0}, "mean_difference": -0.005, "mean_absolute_difference_as_percent_of_the_mean_size": 8.6, "mean_absolute_difference_in_changes_between_members_as_percent_of_their_mean_size": 41.2}, "RPBE against r²SCAN+rVV10": {"on_each_member's_sign": {"agree": 2, "disagree": 0}, "on_each_pair's_order": {"agree": 1, "disagree": 0}, "mean_difference": 0.21, "mean_absolute_difference_as_percent_of_the_mean_size": 51.9, "mean_absolute_difference_in_changes_between_members_as_percent_of_their_mean_size": 70.6}}}, {"quantity": "the reaction energy, in eV", "methods_and_checks": [{"for": ["0"], "about": "Plane-wave PAW DFT on slabs in the DFT code, with no zero-point terms. A learned potential proposed the structures, r²SCAN+rVV10 converged them, and any other method is a single point on those. This sort of step missed our check against measurements. Against 10 barriers from the gas to the dissociation of H₂, CH₄ and NH₃ on elemental metals, derived from experiments, r²SCAN+rVV10 was off by 0.34 eV on average (55% of their mean size), and too low in 9. Of 24 differences over 0.3 eV between those cases, r²SCAN+rVV10 had the right sign in 24, and was off by 0.26 eV (35%) on average. Most of the references are for a rigid face, where ours relaxes. That of H₂ on Ru is on the way in from the gas, where ours is a later saddle. No precursor was checked. RPBE has no dispersion term, so can put a state that dispersion binds, as it does a large adsorbed molecule, far too high. The methods' agreement is therefore also counted without it."}, {"for": ["1"], "about": "Plane-wave PAW DFT on slabs in the DFT code, with no zero-point terms. A learned potential proposed the structures, r²SCAN+rVV10 converged them, and any other method is a single point on those. This sort of step hasn't been checked against measurements. Where 17 of our saddles' energies from the gas were set against experiments, mostly for small molecules on silicon and metals, r²SCAN+rVV10 was off by 0.38 eV on average (70% of their mean size), and too low in 16. On the same structures the error was 0.30 eV (55%) in rev-vdW-DF2, 0.28 eV (51%) in RPBE. RPBE has no dispersion term, so can put a state that dispersion binds, as it does a large adsorbed molecule, far too high. The methods' agreement is therefore also counted without it."}], "members": [{"member": "0", "note": "Its own record lists a doubt.", "r²SCAN+rVV10": -1.87, "rev-vdW-DF2": -1.31, "RPBE": 0.47}, {"member": "1", "note": "Its own record lists a doubt.", "r²SCAN+rVV10": 0.25, "rev-vdW-DF2": 0.36, "RPBE": 0.48}], "agreement": {"margin": 0.03, "all methods but RPBE": {"on_each_member's_sign": {"agree": 2, "disagree": 0}, "on_each_pair's_order": {"agree": 1, "disagree": 0}}, "all methods": {"on_each_member's_sign": {"agree": 1, "disagree": 1}, "on_each_pair's_order": {"agree": 0, "disagree": 0, "too_close_to_tell": 1}}, "rev-vdW-DF2 against r²SCAN+rVV10": {"on_each_member's_sign": {"agree": 2, "disagree": 0}, "on_each_pair's_order": {"agree": 1, "disagree": 0}, "mean_difference": 0.335, "mean_absolute_difference_as_percent_of_the_mean_size": 31.6, "mean_absolute_difference_in_changes_between_members_as_percent_of_their_mean_size": 21.2}, "RPBE against r²SCAN+rVV10": {"on_each_member's_sign": {"agree": 1, "disagree": 1}, "on_each_pair's_order": {"agree": 0, "disagree": 0, "too_close_to_tell": 1}, "mean_difference": 1.28, "mean_absolute_difference_as_percent_of_the_mean_size": 121.2, "mean_absolute_difference_in_changes_between_members_as_percent_of_their_mean_size": 99.5}}}]}